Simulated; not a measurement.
{"formula": "YRhAg2", "space_group": "I4/mmm", "property": "optical response and colour of a metal", "method": {"name": "r²SCAN", "program": "dft", "known_error": "In our tests on 21 metals, its reflectance near 633 nm missed the measured one by 4 percentage points in the median, but by 19 to 28 in copper, TiN and AuAl₂, and in an earlier test by 38 in VN."}, "notes": ["The spectrum is that of independent particles, without local fields or spin–orbit coupling. The free electrons' damping isn't calculated, but taken as 0.1 eV. The transitions between bands are smeared by 0.1 eV, and their lifetimes, which would smooth peaks and dips, are left out.", "A reflectance is a flat surface's at normal incidence, and the colour is that of its mirror reflection in daylight. They and ε are means over polarisations. The film is free-standing and has that mean ε, and the sunlight is AM1.5G. The sphere is far smaller than the wavelength, and a value for a range is a mean over photon energy. The dip is the lowest clear local minimum from 390 to 750 nm, and its place is only rough.", "r²SCAN puts the filled d bands of Ag too high, so any transitions from them begin too low, in a true metal by some tenths of an eV.", "The lowest plasmon is taken as the first energy at which ε₁ rises through zero with an ε₂ under 2, or under 5 if that zero is sharp. The strongest peak of energy loss can lie far higher."], "values": {"unscreened_plasma_energy_of_free_electrons_eV": 4.31, "least_unscreened_plasma_energy_over_polarisations_eV": 4.06, "polarisation_of_plasmon_and_onset": "along c", "lowest_plasmon_eV": 6.96, "interband_onset_eV": null, "reflectance_percent": {"450 nm": 47, "550 nm": 45, "633 nm": 48, "650 nm": 48}, "permittivity_at_633_nm": {"ε1": 3.6, "ε2": 23}, "dip_in_reflectance": {"wavelength_nm": 520, "reflectance_percent": 44}, "interband_ε2": {"0.5 eV": 11, "0.75 eV": 19, "1 eV": 18, "1.25 eV": 17, "1.5 eV": 18, "2 eV": 22, "3 eV": 14, "5 eV": 6.6}, "colour_CIELAB": {"L*": 74, "a*": 3, "b*": -1, "C*": 3}, "sunlight_absorbed_by_an_opaque_piece_percent": 48, "daylight_through_a_10_nm_film_percent": 26, "width_of_hyperbolic_range_eV": 0.0, "absorption_of_a_small_sphere_in_water_um2_per_um3": {"400 to 700 nm": 13, "700 to 1350 nm": 6.7}, "mean_interband_ε2_from_800_to_2500_nm": 17}, "structure": {"cell": {"a": 3.957, "c": 9.338}, "sites": [["Y", "2a", 0, 0, 0], ["Rh", "2b", 0, 0, 0.5], ["Ag", "4d", 0, 0.5, 0.25]], "relaxed_in": "r²SCAN", "starting_structure": "a calculated one from the Alexandria database"}, "ground_state": {"method": "r²SCAN", "program": "dft", "energy_above_hull_meV_per_atom": 23, "magnetic_order": "none"}, "notes_on_the_results": {"notes": ["The free electrons' plasma energy is 4.31 eV (4.1 across c and 4.8 along c). The plasmon is given for light polarised along c, where the crystal conducts best. That polarisation's ε₁ first rises through zero at 1.76 eV, but with an ε₂ of 6.9 that is too damped to count as a plasmon. The lowest zero that is sharp, or has little loss, is the plasmon at 6.96 eV. By axis, the lowest plasmons are: 6.93 eV (a zero at 0.66 eV is too damped) across c and 6.96 eV (a zero at 1.76 eV is too damped) along c.", "Up to 8 eV, the mean ε₂ of the transitions between bands has local peaks of 23 at 1.9 eV, 18 at 3.3 eV and 4.8 at 7.2 eV. For light polarised along c, the ε₂ of the transitions between bands is already over 1 at 0.3 eV, the lowest energy that is looked at, so no onset is given. A clear window, in which it stays under 1 just above the plasmon, is looked for only where the plasmon lies under 5 eV.", "At 633 nm, by axis, ε is 3.8 + 31i across c and 3.4 + 6.3i along c. Depending on the polarisation, it reflects 59% across c and 28% along c, a contrast of 31 points.", "The absorption of a small sphere of it in water has no strong, clear peak between 0.5 and 5 eV, but rises to 80 μm² per μm³ by 5 eV. The sphere's plasmon needs ε₁ near −3.5 and a small ε₂.", "From 0.67 eV to 1.75 eV, ε₁ is negative for one polarisation and positive for another, and that is the widest of several such stretches. But to count as hyperbolic it has to be larger in size than ε₂ in both, and no such range is 0.05 eV wide. Within that stretch it comes nearest at 1.27 eV, where ε is 14 + 20i across c and −8.7 + 12i along c."]}, "run_times": {"this_property": ["r²SCAN single point with independent-particle optics (4 atoms, 864 k-points, 67 bands, k·p interpolation between the k-points): 34 s on 4 vCPUs (AMD EPYC)."]}}